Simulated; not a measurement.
{"formula": "Ni3SnTe5", "space_group": "P2/m", "property": "Mössbauer parameters", "of": {"nucleus": "119Sn"}, "method": {"name": "r²SCAN", "program": "dft", "known_error": "In our tests its isomer shifts missed 27 measured ones by 0.12 mm/s on average, and its splittings were typically a quarter off, and too large for tin(II)."}, "notes": ["The parameters are for atoms at rest. Velocities are for the γ ray of 23.87 keV. The splitting has the sign of eQVzz, for the excited level's tabulated quadrupole moment Q of −132 mb (Stone, IAEA, INDC(NDS)-0833, 2021).", "The hyperfine field rests on the calculated magnetic order, leaves out its orbital and dipolar parts, and isn't given as a value. At Sb in Pd₂MnSb it was 15% too large (Phys. Rev. C 13, OSTI 7362589).", "The isomer shift is against CaSnO₃ or SnO₂, from the density at the nucleus by a straight line that is fitted to the measured shifts of 27 sites. How well it ranks similar crystals hasn't been tested.", "Spin–orbit coupling is left out, which can move the gradients at and beside Sn and Te. In our tests it moved some heavy elements' by next to nothing, and Bi's in Bi₂Se₃ by over half.", "The gradients are those of the magnetic state, whose order, uneven filling of the orbitals or slight distortion can give a site a gradient or an asymmetry that the structure's symmetry forbids."], "caution": "The crystal's structure or ground state is in some doubt; see the notes after the results.", "structure": {"cell": {"a": 6.393, "b": 3.937, "c": 16.075, "beta": 91.13}, "sites": [["Ni", "1a", 0, 0, 0], ["Ni", "1h", 0.5, 0.5, 0.5], ["Ni", "2m", 0.0079, 0, 0.6677], ["Ni", "2n", 0.5008, 0.5, 0.8363], ["Sn", "2m", 0.3584, 0, 0.2603], ["Te", "2m", 0.3677, 0, 0.9256], ["Te", "2m", 0.3637, 0, 0.5917], ["Te", "2n", 0.1382, 0.5, 0.0959], ["Te", "2n", 0.1424, 0.5, 0.4184], ["Te", "2n", 0.1478, 0.5, 0.7585]], "relaxed_in": "r²SCAN", "starting_structure": "a calculated one from the Alexandria database"}, "values": {"sites": {"Sn": {"isomer_shift_mm_per_s": 2.54, "quadrupole_splitting_mm_per_s": -0.96, "Vzz_1e21_V_per_m2": 11.1, "asymmetry": 0.5, "Vzz_axis": "towards a neighbouring Te", "contact_hyperfine_field_T": null}}}, "ground_state": {"method": "r²SCAN", "program": "dft", "energy_above_hull_meV_per_atom": 55, "magnetic_order": "antiferromagnetic"}, "notes_on_the_results": {"notes": ["At Sn the calculation gives a contact hyperfine field of size 4.4 T.", "By Löwdin's projections, Sn's valence shell holds 1.72 s and 2.47 p electrons, of which the p orbital along the axis of Vzz holds 0.71 electrons, and the two across it 0.88 each on average. These counts move charge from anions to cations, so they compare only between sites with like neighbours, and to about 0.03 electron. In our tests an imbalance of under 0.2 electron followed the gradient poorly. In a few test crystals an s electron was worth about +3.6 mm/s of shift, and a p electron −0.4.", "The remaining notes are on the crystal's structure and ground state.", "Only some starts reach its moments, and DFT often gives such a metal moments that the real one lacks, so this one's may not be real."]}, "run_times": {"this_property": ["r²SCAN single point with electric field gradients, 2 runs (36 atoms, spin-polarised): 95 s (64 k-points) and 5.5 min (140 k-points) on 16 vCPUs.", "r²SCAN single point (36 atoms, 120 k-points, spin-polarised): 3.7 min on 16 vCPUs (AMD EPYC).", "Together these used 2.9 vCPU-hours."]}}